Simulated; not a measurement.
{"formula": "Li2SrPbCl6", "space_group": "R3", "property": "relaxed structure and formation energy", "method": {"name": "r²SCAN+rVV10", "program": "dft"}, "notes": ["A learned potential took the relaxation's first steps, and DFT finished it. No distortion of lower symmetry was looked for, except any that an order of spins or orbitals brings, so the crystal may be unstable against one.", "The values with spin–orbit coupling rest on a further run, with no atom moved. All the others leave it out. In our tests on four compounds of Pb, formation energies lay 0.12 eV per atom below measured enthalpies on average without the coupling, and 0.03 below with it.", "The hull is built from a list of measured and predicted phases of these elements, in the same method. Most of those were relaxed by a learned potential and then loosely by DFT, which in a few left the potential's cell as it was.", "Without spin–orbit coupling, which lowers free atoms of Tl, Pb, Bi and Po, the cohesive energy is too high.", "A label such as Li1 counts that element's sites, in the structure's order.", "The formation energy is relative to bcc Li, fcc Sr (ferromagnetic in r²SCAN+rVV10, unlike the real metal; the moments lower that metal by about 8 meV per Sr atom), fcc Pb and Cl₂ molecules.", "Our list of phases has no other structure of this formula, so none was compared.", "Without spin–orbit coupling, the gap in r²SCAN+rVV10 of a halide of Tl or Pb is typically about 10% too narrow.", "With spin–orbit coupling a gap in r²SCAN+rVV10 is usually too narrow, so it needn't be nearer the real one than the gap without."], "structure": {"cell": {"a": 6.879, "c": 17.308}, "sites": [["Li", "3a", 0, 0, 0], ["Li", "3a", 0, 0, 0.4965], ["Sr", "3a", 0, 0, 0.2136], ["Pb", "3a", 0, 0, 0.7105], ["Cl", "9b", 0.0059, 0.5966, 0.7574], ["Cl", "9b", 0.0086, 0.4081, 0.2587]], "relaxed_in": "r²SCAN+rVV10", "before_relaxation": {"source": "a calculated one from the Alexandria database", "space_group": "R3", "cell": {"a": 6.973, "c": 18.322}, "sites": [["Li", "3a", 0, 0, 0], ["Li", "3a", 0, 0, 0.4935], ["Sr", "3a", 0, 0, 0.2061], ["Pb", "3a", 0, 0, 0.7033], ["Cl", "9b", 0.0075, 0.6082, 0.7603], ["Cl", "9b", 0.0081, 0.3954, 0.2615]]}}, "values": {"formation_energy_eV_per_atom": -2.122, "energy_above_hull_meV_per_atom": 47, "cohesive_energy_eV_per_atom": 3.74, "band_gap_eV": 4.22, "gap_is_direct": false, "least_direct_gap_eV": 4.26, "density_g_per_cm3": 3.66, "volume_Å3_per_atom": 23.64, "magnetic_order": "none", "formation_energy_with_spin_orbit_eV_per_atom": -2.09, "band_gap_with_spin_orbit_eV": 3.71, "least_direct_gap_with_spin_orbit_eV": 3.75, "dimensions_of_bonding": 3, "is_polar": true, "nearest_neighbours_Å": {"Li–Cl": 2.46, "Sr–Cl": 2.89, "Pb–Cl": 2.9}, "neighbours": {"Li1": "6 Cl (3 at 2.50 and 3 at 2.59 Å) [LiCl₆ octahedron, angles 87 to 96°]", "Li2": "6 Cl (3 at 2.46 and 3 at 2.63 Å) [LiCl₆ octahedron, angles 85 to 96°]", "Sr": "6 Cl (3 at 2.89 and 3 at 2.96 Å)", "Pb": "6 Cl (3 at 2.90 and 3 at 2.91 Å)", "Cl1": "2 Li at 2.46 and 2.59 Å (150° apart), 1 Pb at 2.91 Å and 1 Sr at 2.96 Å", "Cl2": "2 Li at 2.50 and 2.63 Å, 1 Sr at 2.89 Å and 1 Pb at 2.90 Å"}, "shortest_distances_of_other_pairs_Å": {"Li–Sr": 3.7, "Li–Pb": 3.7}, "lowest_mixture_of_other_formulas": [{"formula": "LiCl", "space_group": "Fm-3m", "share_of_atoms": 0.4, "formation_energy_eV_per_atom": -2.126, "structure_is_from": "the Materials Project"}, {"formula": "PbCl2", "space_group": "Pnma", "share_of_atoms": 0.3, "formation_energy_eV_per_atom": -1.464, "structure_is_from": "the Materials Project"}, {"formula": "SrCl2", "space_group": "Pnma", "share_of_atoms": 0.3, "formation_energy_eV_per_atom": -2.932, "structure_is_by_analogy": true}], "energy_above_that_mixture_meV_per_atom": 47}, "notes_on_the_results": {"notes": ["Through its 6 Cl, Li1 shares a face with 1 Sr, edges with 3 Pb, and corners with 6 Li (Li–Cl–Li 149 to 150°) and 3 Sr. Through its 6 Cl, Li2 shares a face with 1 Pb, edges with 3 Sr, and corners with 6 Li (Li–Cl–Li 149 to 150°) and 3 Pb. Through its 6 Cl, Sr shares a face with 1 Li, edges with 3 Li, and corners with 3 Li and 6 Pb. Through its 6 Cl, Pb shares a face with 1 Li, edges with 3 Li, and corners with 3 Li and 6 Sr.", "The SrCl₂ in the mixture lies 9 meV per atom below a measured form, which is in space group Fm-3m (COD 1541509).", "No moments survive from a start with parallel spins.", "The band gap is indirect, from a point near k = (0.23, −0.18, 0.08) to the zone-boundary point k = (0, 0, 1.5). The least direct gap lies at the zone-boundary point k = (0, 0, 1.5). Here k is in the reciprocal axes of the conventional cell."], "on_the_method": {"known_error": "On compounds with a large volume per atom in our tests, it missed measured formation enthalpies by 0.06 eV per atom and volumes by 1.7% on average. Its competing phases and elements may have used any of our builds. Put on one zero, their energies agreed within 0.13 meV per atom in nine of ten, but about one magnetic run in fifty ended in another state."}}, "run_times": {"relaxation_and_ground_state": ["The learned potential PET-MAD, first guess at the structure, which DFT may not use (10 atoms): 14 s on 4 vCPUs (AMD EPYC).", "r²SCAN+rVV10 single point, 3 runs (10 atoms): from 10 s (3×3×3 k-mesh) to 24 s (196 k-points) on 4 vCPUs (Intel Xeon), summing to 50 s.", "r²SCAN+rVV10 relaxation (10 atoms, 50 k-points, 6 steps): 6 s on 16 vCPUs (Intel Xeon).", "r²SCAN+rVV10 single point with band energies, 3 runs (10 atoms, 50 k-points): from 15 s (bands at 18 k-points) to 30 s (bands at 41 k-points) on 4 vCPUs (Intel Xeon), summing to 63 s.", "r²SCAN+rVV10+SOC single point with band energies, 2 runs (10 atoms, 3×3×3 k-mesh): 11 s (bands at 11 k-points) and 14 s (with a search for the band edges over many further k-points) on 16 vCPUs (Intel Xeon).", "Together these used 17 vCPU-minutes."]}}